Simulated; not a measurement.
{"formula": "LaCu2InSn", "space_group": "P4/nmm", "property": "relaxed structure and formation energy", "method": {"name": "r²SCAN", "program": "dft", "known_error": "On alloys and other crystals with few anions or none in our tests, it missed measured formation enthalpies by 0.05 eV per atom and volumes by 1.5% on average. Its competing phases and elements may have used any of our builds. Put on one zero, their energies agreed within 0.13 meV per atom in nine of ten, but about one magnetic run in fifty ended in another state."}, "notes": ["A learned potential took the relaxation's first steps, and DFT finished it. No distortion of lower symmetry was looked for, except any that an order of spins or orbitals brings, so the crystal may be unstable against one.", "The values with spin–orbit coupling rest on a further run, with no atom moved. All the others leave it out.", "The hull is built from a list of measured and predicted phases of these elements, in the same method. Most of those were relaxed by a learned potential and then loosely by DFT, which in a few left the potential's cell as it was.", "In our tests the cohesive energies of 22 transition metals missed by 0.4 eV per atom on average, and a compound carries its elements' errors in proportion.", "The states at the Fermi level are averaged over about 0.1 eV.", "A label such as Cu1 counts that element's sites, in the structure's order.", "Our list of phases has no other structure of this formula, so none was compared.", "r²SCAN puts grey tin, the reference for Sn, about 0.1 eV per atom too far below white tin, the metal (against the real difference in Mehl et al., arXiv:2010.07168). So a metal's formation energy can be about 0.1 eV too high for each Sn atom, as our fit to measured intermetallics also finds, with a wide scatter. That changes its energy above the hull only where elemental Sn is a competing phase."], "structure": {"origin_choice": 2, "cell": {"a": 4.46, "c": 10.744}, "sites": [["La", "2c", 0.25, 0.25, 0.2374], ["Cu", "2a", 0.75, 0.25, 0], ["Cu", "2c", 0.25, 0.25, 0.6363], ["In", "2b", 0.75, 0.25, 0.5], ["Sn", "2c", 0.25, 0.25, 0.8731]], "relaxed_in": "r²SCAN", "before_relaxation": {"source": "a calculated one from the Open Quantum Materials Database", "space_group": "P4/nmm", "origin_choice": 2, "cell": {"a": 4.475, "c": 10.789}, "sites": [["La", "2c", 0.25, 0.25, 0.2371], ["Cu", "2a", 0.75, 0.25, 0], ["Cu", "2c", 0.25, 0.25, 0.6367], ["In", "2b", 0.75, 0.25, 0.5], ["Sn", "2c", 0.25, 0.25, 0.8724]]}}, "values": {"formation_energy_eV_per_atom": -0.487, "energy_above_hull_meV_per_atom": 0, "cohesive_energy_eV_per_atom": 3.96, "band_gap_eV": 0.0, "states_at_fermi_level_per_eV_per_atom": 0.4, "unenhanced_sommerfeld_coefficient_mJ_per_K2_per_mol_of_atoms": 0.95, "density_g_per_cm3": 7.76, "volume_Å3_per_atom": 21.38, "magnetic_order": "none", "formation_energy_with_spin_orbit_eV_per_atom": -0.489, "band_gap_with_spin_orbit_eV": 0.0, "states_at_fermi_level_with_spin_orbit_per_eV_per_atom": 0.4, "dimensions_of_bonding": 3, "is_polar": false, "nearest_neighbours_Å": {"Cu–Sn": 2.54, "Cu–In": 2.67, "La–Sn": 3.37}, "neighbours": {"La": "4 Sn at 3.37 Å, 8 Cu (4 at 3.39 and 4 at 3.43 Å) and 4 In at 3.60 Å [1 more Sn at 3.91 Å]", "Cu1": "4 Sn at 2.61 Å, 4 Cu at 3.15 Å and 4 La at 3.39 Å", "Cu2": "1 Sn at 2.54 Å, 4 In at 2.67 Å and 4 La at 3.43 Å", "In": "4 Cu at 2.67 Å, 4 In at 3.15 Å and 4 La at 3.60 Å [distorted cuboctahedron]", "Sn": "5 Cu (1 at 2.54 and 4 at 2.61 Å) and 4 La at 3.37 Å [1 more La at 3.91 Å]"}, "lowest_mixture_of_other_formulas": [{"formula": "La2Cu4InSn3", "space_group": "P-4m2", "share_of_atoms": 0.5, "formation_energy_eV_per_atom": -0.501, "structure_is_from": "Alexandria"}, {"formula": "LaCuIn3", "space_group": "I4mm", "share_of_atoms": 0.25, "formation_energy_eV_per_atom": -0.489, "structure_is_by_analogy": true}, {"formula": "LaCuSn", "space_group": "P6_3/mmc", "share_of_atoms": 0.15, "formation_energy_eV_per_atom": -0.668, "structure_is_from": "the Materials Project"}, {"formula": "Cu", "share_of_atoms": 0.1}], "energy_above_that_mixture_meV_per_atom": -14}, "notes_on_the_results": {"notes": ["The formation energy is relative to double hcp La, fcc Cu, tetragonal In and grey Sn.", "The relaxed crystal is itself among the listed phases, one from OQMD.", "No lower state came from starting with parallel or opposed spins."]}, "run_times": {"relaxation_and_ground_state": ["The learned potential PET-MAD, first guess at the structure, which DFT may not use (10 atoms): 11 s on 4 vCPUs (AMD EPYC).", "r²SCAN single point, 9 runs: from 7 s (10 atoms, 144 k-points, light settings) to 38 s (20 atoms, 72 k-points, spin-polarised, light settings) on 4 vCPUs (AMD EPYC), summing to 2.8 min.", "r²SCAN single point, 2 runs (20 atoms, 72 k-points, spin-polarised, light settings): 19 to 22 s each on 16 vCPUs (AMD EPYC).", "r²SCAN relaxation (10 atoms, 196 k-points, 4 steps): 10 s on 16 vCPUs (AMD EPYC).", "r²SCAN single point with band energies (10 atoms, 200 k-points, bands at 121 k-points): 11 s on 16 vCPUs (AMD EPYC).", "r²SCAN single point with density of states (10 atoms, 147 k-points, 1,176-point k-mesh for the density of states): 10 s on 16 vCPUs (AMD EPYC).", "r²SCAN+SOC single point with density of states (10 atoms, 147 k-points, 1,176-point k-mesh for the density of states): 34 s on 16 vCPUs (AMD EPYC).", "Together these used 40 vCPU-minutes."]}}